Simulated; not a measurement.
{"formula": "La2Ni4AgP3", "space_group": "P-4m2", "property": "relaxed structure and formation energy", "method": {"name": "r²SCAN", "program": "dft", "known_error": "On compounds other than oxides and halides in our tests, it missed measured formation enthalpies by 0.06 eV per atom and volumes by 1.6% on average. Its competing phases and elements may have used any of our builds. Put on one zero, their energies agreed within 0.13 meV per atom in nine of ten, but about one magnetic run in fifty ended in another state."}, "notes": ["The hull is built from a list of measured and predicted phases of these elements, in the same method. Most of those were relaxed by a learned potential and then loosely by DFT, which in a few left the potential's cell as it was.", "In our tests the cohesive energies of 22 transition metals missed by 0.4 eV per atom on average, and a compound carries its elements' errors in proportion.", "The states at the Fermi level are averaged over about 0.1 eV.", "A label such as Ni1 counts that element's sites, in the structure's order.", "Our list of phases has no other structure of this formula, so none was compared."], "structure": {"cell": {"a": 4.103, "c": 9.52}, "sites": [["La", "2g", 0, 0.5, 0.2402], ["Ni", "1a", 0, 0, 0], ["Ni", "1b", 0.5, 0.5, 0], ["Ni", "2g", 0, 0.5, 0.6391], ["Ag", "1c", 0.5, 0.5, 0.5], ["P", "1d", 0, 0, 0.5], ["P", "2g", 0, 0.5, 0.8767]], "relaxed_in": "r²SCAN", "before_relaxation": {"source": "a guess, made by putting other elements into a known structure and scaling its cell", "space_group": "P-4m2", "cell": {"a": 4.13, "c": 9.42}, "sites": [["La", "2g", 0, 0.5, 0.2487], ["Ni", "1a", 0, 0, 0], ["Ni", "1b", 0.5, 0.5, 0], ["Ni", "2g", 0, 0.5, 0.6177], ["Ag", "1c", 0.5, 0.5, 0.5], ["P", "1d", 0, 0, 0.5], ["P", "2g", 0, 0.5, 0.8685]]}}, "values": {"formation_energy_eV_per_atom": -0.836, "energy_above_hull_meV_per_atom": 127, "cohesive_energy_eV_per_atom": 4.79, "band_gap_eV": 0.0, "states_at_fermi_level_per_eV_per_atom": 0.49, "unenhanced_sommerfeld_coefficient_mJ_per_K2_per_mol_of_atoms": 1.17, "density_g_per_cm3": 7.39, "volume_Å3_per_atom": 16.03, "magnetic_order": "none", "dimensions_of_bonding": 3, "is_polar": false, "nearest_neighbours_Å": {"Ni–P": 2.26, "Ni–Ag": 2.44, "La–Ni": 3.07}, "neighbours": {"La": "8 Ni (4 at 3.07 and 4 at 3.12 Å), 6 P (4 at 3.11 and 2 at 3.21 Å) and 2 Ag at 3.21 Å [1 more P at 3.46 Å]", "Ni1 and Ni2": "4 P at 2.36 Å, 4 Ni at 2.90 Å and 4 La at 3.07 Å [NiP₄ tetrahedron, angles 104 to 120°]", "Ni3": "3 P (1 at 2.26 and 2 at 2.44 Å), 2 Ag at 2.44 Å and 4 La at 3.12 Å", "Ag": "4 Ni at 2.44 Å, 4 P at 2.90 Å and 4 La at 3.21 Å", "P1": "4 Ni at 2.44 Å, 4 Ag at 2.90 Å and 4 La at 3.21 Å [distorted PNi₄Ag₄La₄ cuboctahedron]", "P2": "5 Ni (1 at 2.26 and 4 at 2.36 Å) and 4 La at 3.11 Å"}, "lowest_mixture_of_other_formulas": [{"formula": "LaNi5P3", "space_group": "Cmcm", "share_of_atoms": 0.45, "formation_energy_eV_per_atom": -0.864, "structure_is_from": "the Materials Project"}, {"formula": "LaNiP", "space_group": "P6_3/mmc", "share_of_atoms": 0.45, "formation_energy_eV_per_atom": -1.277}, {"formula": "Ag", "share_of_atoms": 0.1}], "energy_above_that_mixture_meV_per_atom": 127}, "notes_on_the_results": {"notes": ["DFT reaches this structure both by itself and after a learned potential has taken the relaxation's first steps. No distortion of lower symmetry was looked for, except any that an order of spins or orbitals brings, so the crystal may be unstable against one.", "Through its 6 P, La shares faces with 2 La, edges with 2 La, 9 Ni and 2 Ag, and corners with 8 La (La–P–La 126 to 138°), 10 Ni and 4 Ag. Through their 4 P, Ni1 and Ni2 each share edges with 4 La and 4 Ni, and corners with 8 La and 8 Ni (Ni–P–Ni 120°). Through its 3 P, Ni3 shares edges with 5 La and 2 Ag, and corners with 2 La, 10 Ni (Ni–P–Ni 107 to 120°) and 4 Ag. Through its 4 P, Ag shares edges with 4 La, 4 Ni and 4 Ag, and corners with 8 La, 8 Ni and 4 Ag (Ag–P–Ag 180°).", "The formation energy is relative to double hcp La, ferromagnetic fcc Ni, fcc Ag and black P (measured enthalpies usually start from red P or else from white P, which lies higher).", "No lower state came from starting with parallel or opposed spins."]}, "run_times": {"relaxation_and_ground_state": ["The learned potential PET-OMat, first guess at the structure, which DFT may not use (10 atoms): 14 s on 4 vCPUs (AMD EPYC).", "r²SCAN single point, 13 runs: from 11 s (10 atoms, 196 k-points, light settings) to 59 s (10 atoms, 576 k-points) on 4 vCPUs (Intel Xeon), summing to 7.0 min.", "r²SCAN single point (20 atoms, 108 k-points, spin-polarised, light settings): 47 s on 16 vCPUs (Intel Xeon).", "r²SCAN relaxation (10 atoms, 256 k-points, 5 steps): 17 s on 16 vCPUs (Intel Xeon).", "r²SCAN relaxation (10 atoms, 100 k-points, 5 steps): 15 s on 4 vCPUs (Intel Xeon).", "r²SCAN single point with band energies (10 atoms, 294 k-points, bands at 148 k-points): 15 s on 16 vCPUs (Intel Xeon).", "Together these used 51 vCPU-minutes."]}}